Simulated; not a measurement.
{"formula": "CsRbGd2Te4", "space_group": "P-6m2", "property": "altermagnetism and spin splitting", "method": {"name": "r²SCAN+rVV10", "program": "dft", "known_error": "Its classing of a given order agreed with a second analysis for all 137 antiferromagnets in our tests, so it is as sure as the calculated order and structure."}, "notes": ["These values belong to the calculated collinear order, which may well not be the real one, and another order would have others.", "The values leave out spin–orbit coupling.", "The remaining notes are on the crystal's structure and ground state.", "The gap in r²SCAN+rVV10 is typically 20 to 30% too narrow, by our tests.", "With spin–orbit coupling a gap in r²SCAN+rVV10 is usually too narrow, so it needn't be nearer the real one than the gap without.", "r²SCAN+rVV10 can choose the wrong magnetic order, or give one to a crystal that really has none."], "structure": {"cell": {"a": 4.526, "c": 17.317}, "sites": [["Cs", "1a", 0, 0, 0], ["Rb", "1d", "1/3", "2/3", 0.5], ["Gd", "2i", "2/3", "1/3", 0.256], ["Te", "2g", 0, 0, 0.355], ["Te", "2h", "1/3", "2/3", 0.157]], "relaxed_in": "r²SCAN+rVV10", "starting_structure": "a calculated one from the Open Quantum Materials Database"}, "values": {"is_altermagnet": false, "largest_spin_moment_within_a_sphere_μB": 7.03, "best_other_order_less_best_altermagnet_meV_per_magnetic_atom": -1.4}, "ground_state": {"method": "r²SCAN+rVV10", "program": "dft", "energy_above_hull_meV_per_atom": 1, "magnetic_order": "antiferromagnetic"}, "notes_on_the_results": {"notes": ["In the calculated order, spins are opposed in 2/3 of the Gd–Gd pairs at 4.53 Å. The real crystal's pattern can be another.", "It isn't an altermagnet, since a translation takes one spin's atoms to the other's, which makes the two spins' bands the same at every k-point. Of the orders that were searched, the best altermagnet lies 1.4 meV per Gd higher. That compares the best order of each sort on the structure and k-points of the search's rougher runs, and so leaves out what each gains by relaxing."]}}